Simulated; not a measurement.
{"formula": "Ba3W2O9", "space_group": "R-3m", "property": "point defect", "of": {"defect": "Ba vacancy", "site": ["Ba", "6c", 0, 0, 0.2122]}, "method": {"name": "HSE06 supercell at one k-point, with the atoms held where r²SCAN left them after a search in PBEsol, and corrected for its size", "program": "VASP 6.6.1, with our DFT code for the band gap and the permittivities, and pydefect 0.10.1 for the correction"}, "notes": ["Each charge's spin was chosen at a k-point that splits degenerate levels, and in PBEsol unless another came close there, so a higher one may be the true one. Only the nearest neighbours are listed, so longer bonds may be left out.", "In such a compound of W, HSE06's gap may be too wide as well as too narrow, and the levels' depths err with it.", "The remaining notes are on the crystal's structure and ground state.", "In a wide-gap oxide of Ti, V, Nb, Ta, Mo or W, the gap in r²SCAN is typically 0 to 15% below the measured edge of absorption, by our tests."], "caution": "Some of these results are doubtful; see the notes after them.", "structure": {"cell": {"a": 5.742, "c": 20.9}, "sites": [["Ba", "3a", 0, 0, 0], ["Ba", "6c", 0, 0, 0.2122], ["W", "6c", 0, 0, 0.3944], ["O", "9e", 0.5, 0, 0], ["O", "18h", 0.1584, 0.8416, 0.5624]], "relaxed_in": "r²SCAN", "starting_structure": "a calculated one from the Open Quantum Materials Database"}, "values": {"host_band_gap_eV": 4.13, "stable_charges": null, "transition_levels": [{"charges": "+2/+1", "above_valence_band_eV": 1.09, "below_conduction_band_eV": 3.04}, {"charges": "+1/-2", "above_valence_band_eV": null, "below_conduction_band_eV": null}]}, "ground_state": {"method": "r²SCAN", "program": "our DFT code", "energy_above_hull_meV_per_atom": 0, "magnetic_order": "none"}, "notes_on_the_results": {"notes": ["By its imaginary polar vibration the perfect crystal would distort at 0 K, and these numbers are for the undistorted form.", "Charges from +2 to −2 were calculated, in a supercell of 56 atoms whose images lie 9.6 Å apart. There, at one mean-value k-point, away from Γ, VASP relaxed 36 defect structures with PBEsol, and then, with r²SCAN, the best at each charge that the defect held. A relaxation stops, often at its first step in the second functional, once it is predicted to gain under 4 meV more in the first or 8 meV in the second, and that gain is counted. One that runs out of steps may have up to 50 meV left. The size correction (after Kumagai and Oba) uses a static permittivity taken as 20 to over 200 by axis. In our DFT code's perturbation theory with r²SCAN a polar vibration is imaginary, at 73i cm⁻¹, so the crystal has no static permittivity of its own, and that vibration is taken as real and very soft. Of two sites it is on the one that is lowest at a charge of −2, by 0.37 eV in PBEsol. Its other charges were started only there, and on another site its levels may differ.", "VASP then ran HSE06 on five of the defect's structures and on the perfect cell, with the atoms held. Those are the states that were stable in r²SCAN or might become so, and the hybrid hasn't tested any other charge. The valence-band top is the perfect cell's highest level, moved by r²SCAN's step from its k-point to the true top, and the gap of 4.1 eV is HSE06's by our DFT code. These values leave out spin–orbit coupling, which narrows the ground state's gap by 0.07 eV.", "The study in r²SCAN has these doubts. The closed shell at a charge of 0 came out unstable beside a stable open one, from whose structure it wasn't started. So a lower form or spin of it may have been missed, and its energy and levels aren't settled. The hybrid ran only on its structures, so a level beside a charge of 0 isn't settled here either.", "A hybrid can put a charge's structures and spins in another order than r²SCAN does, and tends to favour bonds between anions. So any other one that r²SCAN had relaxed was to be repeated too, if by r²SCAN's differences of energy it would come within 0.2 eV of being stable in HSE06, or within 0.8 eV where it has more such bonds than r²SCAN's choice. That added one run, at a charge of +2, but that changes none of the stable states.", "As the Fermi level rises through the gap, the defect's charge seems to go from +2 to +1, then −2. (+2/+1) lies 1.09 eV above the valence-band top and 3.04 eV below the conduction-band bottom. (+1/−2) isn't settled, and came out 1.14 eV above the valence-band top and 2.99 eV below the conduction-band bottom. It takes more than one electron at once (negative U), and there the charge 0 lies 0.21 eV higher and −1 lies 0.50 eV higher.", "At a charge of −2, its 12 nearest O (at first 2.85 to 3.03 Å away) move about 0.05 Å outwards. At a charge of +1, with one unpaired electron and 89% of the atoms' spin on two O, one O atom nearby moves 1.0 Å towards the site, and then has 1 O at 1.35 Å, while one other O atom moves 0.7 Å. At a charge of +2, with two unpaired electrons and 95% of the atoms' spin on two O, one O atom nearby moves 1.5 Å towards the site, and then has 1 O at 1.23 Å, while one other O atom moves 1.3 Å towards the site.", "At a charge of +1, HSE06 leaves a force of 1.8 eV/Å, net of any in the perfect cell, on an atom, so that state might gain up to some tenths of an eV by relaxing.", "Where this defect's charge is +2 or +1, an atom has left its site, or a carrier lies some way off, so the defect has no clear centre. The size correction's point charge is then put at whichever of several places, among the defect's parts, makes the correction largest. One point charge describes so extended a defect only roughly, so those energies and their levels are less sure.", "At a charge of +2 at least one starting structure didn't settle, or rearranged the whole cell, and is left out. At a charge of 0 or above, the vacancy's holes can bond the anions around it in many ways. So further starting structures brought those anions together, or moved one towards the empty site. The most promising new structures, if any, were also relaxed in r²SCAN, and count where it finds them clearly lower. A still lower one isn't ruled out."], "on_the_method": {"known_error": "This sort of defect wasn't checked systematically, but donors' levels deeper than 0.1 eV were 0.3 eV from measured ones on average, and anion vacancies' 0.5 eV."}}, "run_times": {"this_property": ["Our DFT code, r²SCAN single point (14 atoms, 4×4×4 k-mesh): 9 s on 4 vCPUs (Intel Xeon).", "Our DFT code, HSE06 single point with band energies (14 atoms, 36 k-points, bands at 2 k-points): 34 s on 16 vCPUs (Intel Xeon).", "Our DFT code, r²SCAN single point with band energies (14 atoms, 108 k-points, bands at 4 k-points): 11 s on 4 vCPUs (Intel Xeon).", "Our DFT code, r²SCAN DFPT Γ-point phonons, permittivity and Born charges with their ground state (14 atoms, 4×4×4 k-mesh, further k-points of its own for the field's response): 25 s on 16 vCPUs (AMD EPYC).", "pydefect, finite-size charge corrections, 40 runs: 2 to 7 s each on 4 vCPUs, summing to 2.2 min.", "Its runs, timed or not, include those on the perfect crystal, and the semilocal search for the defect's structures."]}}